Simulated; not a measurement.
{"material": "amorphous C₅₄Si₄₆ at 2.598 g/cm³", "nominal_atomic_percent": {"C": 54.0, "Si": 46.0}, "how_its_cells_were_made": "Learned potentials (NEPs) cooled 6 melts of about 100 atoms (starting temperature 3700 to 4100 K) at 8.1 to 36 K/ps, at the stated density. Of several coolings of each, the amorphous one of lowest energy was annealed by the learned potential PET-MAD. The amorphous ones were 6 from the NEP fitted to PBEsol. VASP, in r²SCAN+rVV10 without spin, then relaxed each glass's atoms at 0 K. Springs hindered gas molecules from forming while it was hot. The density is an input. So fast a quench leaves far more dangling bonds than a real film has, and the composition may really crystallise or unmix.", "cell": "Number 3 of 6. One cell's values scatter about the glass's.", "atoms_in_the_cell": {"C": 54, "Si": 46}, "structure": {"method": "A learned potential's quench, last relaxed in r²SCAN+rVV10 by our DFT code.", "cubic_cell_side_angstrom": 10.744, "positions_angstrom": {"C": [[1.56, 9.11, 1.69], [7.53, 2.61, 1.37], [7.31, 7.36, 4.32], [6.5, 6.5, 7.68], [0.97, 5.47, 8.65], [1.67, 1.8, 5.57], [4.54, 5.32, 5.03], [7.75, 3.31, 4.2], [1.9, 4.88, 5.83], [3.64, 0.07, 7.28], [2.16, 7.17, 3.84], [10.09, 0.57, 7.19], [10.54, 7.73, 10.35], [0.49, 9.76, 4.45], [2.41, 8.15, 9.74], [10.49, 7.09, 6.06], [4.51, 3.01, 6.97], [7.23, 3.59, 5.45], [6.66, 10.37, 3.12], [0.05, 3.15, 0.93], [4.47, 9.93, 0.99], [10.03, 7.79, 2.79], [0.39, 0.15, 10.18], [9.16, 3.34, 3.75], [3.51, 10.21, 3.97], [8.56, 9.31, 9.06], [5.92, 4.96, 10.51], [1.97, 2.33, 8.58], [6.36, 0.35, 7.12], [5.06, 10.13, 6.99], [10.13, 3.74, 7.24], [1.2, 6.01, 1.05], [8.76, 5.6, 1.55], [0.22, 8.24, 7.16], [2.04, 1.15, 2.35], [9.65, 0.12, 1.66], [7.13, 7.83, 1.19], [4.0, 7.08, 1.51], [5.83, 10.56, 5.76], [2.47, 10.23, 7.72], [4.22, 4.22, 7.99], [7.7, 6.15, 7.1], [2.21, 4.04, 3.18], [4.94, 2.38, 3.61], [5.93, 5.07, 2.43], [8.49, 9.25, 6.01], [10.22, 3.01, 4.55], [5.15, 1.85, 9.7], [3.28, 3.7, 0.72], [4.76, 7.66, 2.88], [7.31, 10.71, 0.14], [7.07, 3.43, 8.47], [5.47, 8.82, 9.51], [3.6, 7.45, 6.95]], "Si": [[3.28, 2.68, 2.49], [3.57, 8.34, 4.27], [0.47, 7.75, 4.35], [6.46, 3.29, 2.79], [5.82, 8.99, 2.08], [1.01, 0.64, 8.47], [2.99, 10.3, 2.08], [10.64, 9.55, 2.63], [6.61, 3.09, 10.37], [9.89, 8.15, 8.75], [7.0, 5.86, 1.02], [2.98, 1.89, 6.95], [4.07, 8.37, 10.69], [5.24, 3.57, 5.28], [7.12, 9.4, 4.74], [1.86, 0.39, 4.29], [5.23, 8.22, 7.7], [9.22, 10.51, 10.52], [1.28, 6.61, 10.0], [8.19, 4.15, 7.12], [8.2, 10.37, 7.5], [10.23, 6.72, 1.19], [10.31, 9.78, 6.09], [1.53, 4.23, 1.4], [0.6, 3.71, 8.73], [5.18, 0.5, 4.09], [5.87, 2.05, 7.91], [8.51, 7.34, 5.88], [1.35, 3.42, 4.69], [1.08, 9.15, 10.66], [7.77, 0.65, 1.8], [0.45, 5.42, 6.86], [10.48, 2.15, 6.22], [2.19, 7.3, 1.98], [2.22, 8.38, 7.82], [5.85, 4.95, 8.65], [9.19, 3.71, 1.8], [0.43, 1.32, 1.12], [5.7, 6.29, 3.85], [3.52, 5.53, 6.71], [5.46, 0.05, 10.34], [3.55, 3.01, 9.61], [8.28, 7.26, 2.69], [4.55, 5.17, 1.1], [2.76, 5.44, 4.28], [7.19, 8.86, 10.32]]}}, "density": {"method": "It's an input.", "g_per_cm3": 2.6}, "pressure": {"method": "The static pressure at that density, in r²SCAN+rVV10 by our DFT code.", "known_error": "It was within 1.5 GPa of VASP's in 19 films. It depends on the quench, and isn't a prediction of a deposited film's stress.", "caution": "Some of these results are doubtful; see the notes after them.", "gpa": -12.9, "notes_on_the_results": {"caution": ["At this density the quenched network is strongly stretched, so the values below aren't those of a film that is free of stress."]}}, "thermal_conductivity": {"method": "Calculated by the harmonic theory of Allen and Feldman, in r²SCAN+rVV10 without spin, by our plane-wave PAW DFT code. That relaxed the cell's atoms again at its volume, to 0.003 eV/Å, and found its force constants by perturbation theory, at 500 eV and the k-point (¼, ¼, ¼). They were interpolated to 4×4×4 wavevectors, with the long-ranged forces of the Born charges. A mode's diffusivity sums its couplings to the others by the heat flux, and we gave that sum's delta function a Gaussian's standard deviation of 1.7 meV, which is four spacings of the lower half of the modes. The modes have Bose–Einstein statistics, and the structure is frozen at every temperature. Anharmonicity, the long free paths of sound waves, any electrons' heat and a film's interfaces are left out.", "known_error": "It failed its check, and can read far too low. For 17 films of silicon nitride, silicon and carbon at room temperature, it gave a median 0.7 of the measured value, and 0.4 to 1.0 for eight in ten. It told them apart no better than one constant does. Hydrogenated silicon came out at a third of the measured value, and a bulk diamond-like carbon at under a tenth. Three carbon films read 0.8 to 1.5 at room temperature, and 0.4 to 0.9 at 100 K.", "cautions": ["Some of these results are doubtful; see the notes after them."], "at_300_k_w_per_m_k": 1.38, "along_x_y_and_z_at_300_k_w_per_m_k": [1.51, 1.32, 1.32], "by_temperature_w_per_m_k": {"100 K": 0.544, "150 K": 0.872, "200 K": 1.11, "250 K": 1.27, "300 K": 1.38, "400 K": 1.52, "500 K": 1.6, "600 K": 1.65}, "notes_on_the_results": {"cautions": ["In this cell, halving or doubling the Gaussian changes the value at 300 K by 14%.", "In this cell, halving or doubling the Gaussian changes the value at 100 K by 29%."]}}, "dielectric_response": {"method": "Perturbation theory in r²SCAN+rVV10 by our DFT code, on a shifted 2×2×2 mesh, with the ions' part from the harmonic modes at Γ. One soft mode can dominate that part in a cell.", "known_error": "These weren't checked against measurements, and defect levels in a quenched cell's gap can inflate them. In 16 cells the electronic constant was a median 7% above that of a method in VASP, and the static one 11%.", "electronic_dielectric_constant": 7.74, "static_dielectric_constant": 12.1, "mean_born_charges_e": {"C": -2.29, "Si": 2.69}}, "run_times": ["r²SCAN+rVV10 relaxation, perturbation theory with a field and Allen–Feldman sums in our DFT code (100 atoms): 530 s on 16 vCPUs (AMD EPYC)."]}